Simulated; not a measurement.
{"formula": "WSi", "space_group": "P2_13", "property": "plasma frequency and Fermi velocity", "method": {"name": "r²SCAN", "program": "The DFT code and BoltzTraP2 26.3.1", "known_error": "In our tests on 28 metals, its plasma frequencies missed the measured ones by 13% in the median and were mostly too high, most of all in the magnets Fe and FeSn, at 1.7 and 2.6 times the measured."}, "notes": ["BoltzTraP2 interpolated the bands from 121 irreducible k-points. The sums over the Fermi surface are at 300 K, without spin–orbit coupling. The plasma frequency is Drude's, unscreened. All electrons are taken to have one mean free path λ, which isn't calculated. Correlations that make electrons heavier are left out."], "caution": "The crystal's structure or ground state is in some doubt; see the notes after the results.", "values": {"plasma_frequency_eV": 4.11, "rms_fermi_velocity_1e5_m_per_s": 4.26, "resistivity_times_mean_free_path_1e-16_ohm_m2": 12.6}, "structure": {"cell": {"a": 4.86}, "sites": [["W", "4a", 0.1133, 0.1133, 0.1133], ["Si", "4a", 0.4023, 0.4023, 0.4023]], "relaxed_in": "r²SCAN", "starting_structure": "a calculated one from the Alexandria database"}, "ground_state": {"method": "r²SCAN", "program": "dft", "energy_above_hull_meV_per_atom": 78, "magnetic_order": "none"}, "notes_on_the_results": {"notes": ["On their own k-mesh, these sums have 0.51 states per eV and atom at the Fermi level.", "The remaining notes are on the crystal's structure and ground state.", "Another structure of this formula, one from Alexandria in space group P4/nmm, lies 71 meV per atom below the crystal."]}, "run_times": {"this_property": ["r²SCAN single point with band energies, 2 runs (8 atoms, 432 k-points): 10 s (bands at 48 k-points) and 14 s (bands at 121 k-points) on 4 vCPUs (AMD EPYC).", "r²SCAN single point with band energies (8 atoms, 432 k-points, bands at 320 k-points): 12 s on 16 vCPUs (AMD EPYC).", "BoltzTraP2, band interpolation and Boltzmann transport, 2 runs (8 atoms, 6 bands): 4 s (48 irreducible k-points) and 4 s (121 irreducible k-points) on 4 vCPUs (AMD EPYC).", "Together these used 5.3 vCPU-minutes."]}}